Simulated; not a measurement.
{"formula": "K2Nb3O5Cl7", "space_group": "C2/c", "property": "orbital make-up of the electronic states", "method": {"name": "r²SCAN, with Löwdin's projections of the states", "program": "our DFT code", "known_error": "In our tests on 61 crystals, our DFT code and VASP agreed within 0.05 eV on a centre and 1 point on a share nine times in ten, but another choice of orbitals often changes a share by 10 to 60% of itself, and typically moves a centre by 0.1 eV, or by 0.3 for an early metal's d and 0.7 for a metal's p."}, "notes": ["Our DFT code projects the states on free atoms' orbitals, made orthogonal by Löwdin's method, and our own script averages over energy, so counts and shares are approximate.", "A shell's centre is the mean energy of the middle 80% of its filled states, over all its element's atoms, and its marks are the means around their 10% and 90% points. Its count includes its share of the bonds, so a formally empty shell has one too.", "What a shell has below the lowest energy that is counted, as in the 2s bands of N, O and F, is left out, so its count can be short.", "Energies are from the valence-band top, and states are counted down to −12 eV, or −17 for K 3p. A shell may have gaps between its marks, so its centre is a mean and needn't be a level. Weight in a distant band can pull a mark far out, and the centre too.", "The shares of the highest filled and the lowest empty state are means over any states that are degenerate with them. Those within 0.3 eV can differ, since a flatter band nearby can outweigh that state.", "The rest of the states lies in shells that aren't named, such as most elements' outer s, or in no orbital, as between the atoms. Most metals' empty p shells aren't projected on, so their neighbours' counts and shares take in part of that weight.", "The remaining notes are on the crystal's structure and ground state.", "The gap in r²SCAN is typically 20 to 30% too narrow, by our tests."], "structure": {"cell": {"a": 16.934, "b": 8.829, "c": 11.14, "beta": 112.94}, "sites": [["K", "8f", 0.2004, 0.0387, 0.3569], ["Nb", "4e", 0, 0.4626, 0.25], ["Nb", "8f", 0.0029, 0.2124, 0.9741], ["O", "4a", 0, 0, 0], ["O", "8f", 0.0026, 0.286, 0.1229], ["O", "8f", 0.0018, 0.3989, 0.875], ["Cl", "4e", 0, 0.9124, 0.25], ["Cl", "8f", 0.1526, 0.2134, 0.6324], ["Cl", "8f", 0.1526, 0.4272, 0.3411], ["Cl", "8f", 0.1573, 0.207, 0.0491]], "relaxed_in": "r²SCAN", "starting_structure": "a calculated one from the Materials Project"}, "values": {"filled_shells": {"K 3p": {"electrons_per_atom": 6.0, "centre_eV": -11.4, "lower_mark_eV": -11.4, "upper_mark_eV": -11.4}, "Nb 4d": {"electrons_per_atom": 2.6, "centre_eV": -3.28, "lower_mark_eV": -4.9, "upper_mark_eV": -1.5}, "O 2p": {"electrons_per_atom": 4.7, "centre_eV": -2.54, "lower_mark_eV": -4.6, "upper_mark_eV": -0.6}, "Cl 3p": {"electrons_per_atom": 5.5, "centre_eV": -1.16, "lower_mark_eV": -2.9, "upper_mark_eV": -0.3}}, "shares_within_0.3_eV_of_the_valence_band_top_percent": {"Cl 3p": 81, "O 2p": 17, "Nb 4d": 1, "the rest": 1}, "shares_within_0.3_eV_of_the_conduction_band_bottom_percent": {"Nb 4d": 80, "Cl 3p": 18, "the rest": 2}, "shares_of_the_highest_filled_state_percent": {"Cl 3p": 50, "O 2p": 47, "Nb 4d": 1, "the rest": 1}, "shares_of_the_lowest_empty_state_percent": {"Nb 4d": 80, "Cl 3p": 19, "the rest": 1}}, "ground_state": {"method": "r²SCAN", "program": "our DFT code", "energy_above_hull_meV_per_atom": 0, "magnetic_order": "none"}, "notes_on_the_results": {"notes": ["The highest energy at which K 3p holds most of the states is −11.31 eV, and the next band begins 5.65 eV above that."]}, "run_times": {"this_property": ["Our DFT code, r²SCAN single point with density of states (34 atoms, 48 k-points, 384-point k-mesh for the density of states): 2.0 min on 16 vCPUs (AMD EPYC)."]}}